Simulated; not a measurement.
{"formula": "Zr2BiS", "space_group": "R3m", "property": "optical response and colour of a metal", "method": {"name": "r²SCAN", "program": "dft", "known_error": "In our tests on 21 metals, its reflectance near 633 nm missed the measured one by 4 percentage points in the median, but by 19 to 28 in copper, TiN and AuAl₂, and in an earlier test by 38 in VN."}, "notes": ["The spectrum is that of independent particles, without local fields or spin–orbit coupling. The free electrons' damping isn't calculated, but taken as 0.1 eV. The transitions between bands are smeared by 0.1 eV, and their lifetimes, which would smooth peaks and dips, are left out.", "A reflectance is a flat surface's at normal incidence, and the colour is that of its mirror reflection in daylight. They and ε are means over polarisations. The film is free-standing and has that mean ε, and the sunlight is AM1.5G. The sphere is far smaller than the wavelength, and a value for a range is a mean over photon energy.", "The lowest plasmon is taken as the first energy at which ε₁ rises through zero with an ε₂ under 2, or under 5 if that zero is sharp. The strongest peak of energy loss can lie far higher. Over 8 eV ε₁ often grazes zero, so the plasmon can be many eV wide, and another zero could have counted. Its energy hasn't been tested against measurement."], "values": {"unscreened_plasma_energy_of_free_electrons_eV": 4.2, "least_unscreened_plasma_energy_over_polarisations_eV": 3.94, "polarisation_of_plasmon_and_onset": "none, as they are those of the mean ε", "lowest_plasmon_eV": 18.21, "interband_onset_eV": null, "reflectance_percent": {"450 nm": 50, "550 nm": 56, "633 nm": 56, "650 nm": 57}, "permittivity_at_633_nm": {"ε1": 0.88, "ε2": 24}, "interband_ε2": {"0.5 eV": 34, "0.75 eV": 23, "1 eV": 28, "1.25 eV": 29, "1.5 eV": 29, "2 eV": 23, "3 eV": 15, "5 eV": 7.5}, "colour_CIELAB": {"L*": 79, "a*": -1, "b*": 5, "C*": 5}, "sunlight_absorbed_by_an_opaque_piece_percent": 43, "daylight_through_a_10_nm_film_percent": 21, "width_of_hyperbolic_range_eV": 0.0, "absorption_of_a_small_sphere_in_water_um2_per_um3": {"400 to 700 nm": 14, "700 to 1350 nm": 4.4}, "mean_interband_ε2_from_800_to_2500_nm": 28}, "structure": {"cell": {"a": 3.824, "c": 20.52}, "sites": [["Zr", "3a", 0, 0, 0], ["Zr", "3a", 0, 0, 0.2055], ["Bi", "3a", 0, 0, 0.4351], ["S", "3a", 0, 0, 0.6037]], "relaxed_in": "r²SCAN", "starting_structure": "a calculated one from the Alexandria database"}, "ground_state": {"method": "r²SCAN", "program": "dft", "energy_above_hull_meV_per_atom": 112, "magnetic_order": "none"}, "notes_on_the_results": {"notes": ["The free electrons' plasma energy is 4.20 eV (4.3 across c and 3.9 along c). The mean ε₁ first rises through zero at 0.82 eV, but with an ε₂ of 24 that is too damped to count as a plasmon. The lowest zero that is sharp, or has little loss, is the plasmon at 18.21 eV.", "Up to 8 eV, the mean ε₂ of the transitions between bands has local peaks of 34 at 0.5 eV, 31 at 1.2 eV and 6.9 at 6.3 eV. It is already over 1 at 0.3 eV, the lowest energy that is looked at, so no onset is given. A clear window, in which it stays under 1 just above the plasmon, is looked for only where the plasmon lies under 5 eV.", "At 633 nm, by axis, ε is 2.9 + 25i across c and −3.2 + 21i along c.", "The absorption of a small sphere of it in water has no strong, clear peak between 0.5 and 5 eV, but rises to 70 μm² per μm³ by 5 eV. The sphere's plasmon needs ε₁ near −3.5 and a small ε₂.", "From 2.43 eV to 3.54 eV, ε₁ is negative for one polarisation and positive for another, and that is the widest of several such stretches. But to count as hyperbolic it has to be larger in size than ε₂ in both, and no such range is 0.05 eV wide. Within that stretch it comes nearest at 3.36 eV, where ε is −2.3 + 12i across c and 2.3 + 16i along c."]}, "run_times": {"this_property": ["r²SCAN single point with independent-particle optics (4 atoms, 864 k-points, 60 bands, k·p interpolation between the k-points): 25 s on 4 vCPUs (AMD EPYC)."]}}